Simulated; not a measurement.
{"kind": "the pinning of a ferroelectric domain wall by a point defect", "material": "Hf₀.₅Zr₀.₅O₂ (ordered, in planes that alternate along c)", "phase": "the polar orthorhombic phase (Pca2₁), with its long axis a, its polar and spacer layers of oxygen stacked along b, and its polar axis c. Its non-polar parent is taken as the cubic fluorite", "condition": "on its own relaxed lattice", "wall": "180° wall on (010), with the tetragonal pattern kept and the polar layers in register", "domains": "B is A under the operation (−a,b,−c) about a cation's site of the cubic fluorite. The tetragonal pattern is the oxygen columns' alternating shift along a.", "route": "As the wall moves, each oxygen stays within its own tetrahedron of cations.", "defect": "Y in place of Hf paired with a vacancy of O, with a charge of +1", "site": "at (0, 0, 0) and (−0.25, −0.25, −0.25) of the non-polar parent's cell. The oxygen's site has 3 cation neighbours in A and 3 in B", "method": "Plane-wave PAW DFT at 0 K, with no applied field and no zero-point energy, in our DFT code, whose builds are named with the runs below. The main method is r²SCAN+rVV10, on whose forces the structures were relaxed. The periodic cell has 216 sites and two walls, and is 45 Å long. Its vectors are held at the clean cell's, midway through a step. The defect repeats every 7.3 Å along the wall, one to 53 Å², and every energy is for that area. A uniform background balances its charge, with no correction. Its images make a charged sheet, whose field can attract a wall that is more polarisable than a domain. One wall was put at 4 places, 5.0 Å apart. At each, the defect began on its own site, wherever the switching had carried that, and its diffusion wasn't searched. Deep in a domain the defect lies 13.3 Å or more from either wall. Each time DFT relaxed it, the learned potential PET-MAD then relaxed 11 shaken copies, and DFT tried the lowest other forms that it found, and those from the wall's other places, if any. PET-MAD also relaxed up to 22 starts each time with one nearby oxygen moved by about 1 Å. DFT tried up to three low forms from those, and any like forms from the other places, short of a hop, which lowered none of the structures. Switching carries one part of the defect along, and a wall that leaves it behind wasn't calculated. A wall's stated distance leaves out any slide or lean of under a fifth of a step. At its lowest place, the host's moves and any empty site count from a clean cell whose wall lies only about there, which can shift them by 0.1 Å or more. A climbing elastic band joins each place to the next. It began on the clean wall's path, and on another too where PET-MAD found a lower one from other orders of the moving rows. The values in r²SCAN, PBEsol, LDA and HSE06 are single points on the main method's structures, stretched to each one's own lattice, which tend to agree better than separate relaxations would. At this wall the LDA can favour the form halfway through a step, where it usually has no point. So its barriers, which count from a band's ends, can lie far under its highest climbs, as they did by 21 to 69% in three alloys that are rich in Zr. Our DFT code's energies are on a shifted 2×2×1 k-mesh, at a cutoff of 540 eV (510 in HSE06). Its search for lower electronic states was on for each of those points, which were closed shells, without spin.", "numerical_checks": "For 55 cases in AlN, GaN and ZnO, a cell of 1.5 or 2 times the area, with longer columns, changed 54 bindings by 0.012 eV on average (7% of their mean size, and 0.15 eV at most, though some under 0.04 eV rose by half or more), and one by 0.22 eV, or 46% (GaN's N vacancy with a charge of +3, which took another form in the wider cell). But the barrier through the defect, less the clean wall's, fell in 46 of the 47 that have one, on average by about 100% of its mean size, and in nine enough to change its sign. For three defects in PbTiO₃, at 2.25 times the area, those two changes were 27% and 87%. For six at HfO₂'s Pbca wall, at twice the area, they were 7% and 104%, and for a charged vacancy the second changed sign. At another of HfO₂'s (010) walls three bindings fell by 8 to 38%, most for a charged vacancy that had held the wall partway through a step. So barriers, and such bindings, hold only for the cell that is named. Other walls of fluorites, and the niobates, hadn't been compared so. In 16 cases VASP's bindings on the same structures differed by 4% on average. Three times as many shaken copies changed none of 15 defects in AlN, HfO₂ and PbTiO₃ by over 1 meV, but shakes can miss a lower form altogether. Only fluorites can have had such starts, and the method says if they did. ", "lab_check": "No measured wall energy, barrier or binding energy was found for HfO₂ or ZrO₂, so these values are unchecked. Of the first twelve 180° walls calculated in Hf₀.₅Zr₀.₅O₂, the main method's lowest is the one that is locally Pbca, which is the one that has been imaged (PMC8814215). That is a weak test, since earlier calculations agree. A preprint's line scans find more La at two of HfO₂'s walls than in the domains (arXiv:2603.15041), and our mark, set beforehand, was that La paired with a vacancy binds by over 0.05 eV at more than half of the walls. It does so at four of the six that were calculated, one of them by only 0.07 eV, and the other two give no binding, since the vacancy hops. That too is weak, as it tests only a sign, and our rule for telling a hop was settled after those runs.", "doubts": ["Some of these results are doubtful; see the notes after them."], "frame": "The wall lies in the xy plane, with the domain A above it and B below, and a step moves it upwards, so that B grows. From the non-polar parent, A's cations are shifted against its anions towards +x, and B's towards −x, and at a 90° wall both towards +z as well. A row is a line of atoms along x.", "energy_deep_in_B_less_that_deep_in_A_eV": {"r²SCAN+rVV10": -0.082, "r²SCAN": -0.067, "PBEsol": -0.078, "LDA": -0.109, "HSE06": -0.083}, "clean_wall's_barrier_eV": {"r²SCAN+rVV10": 0.141, "r²SCAN": 0.158, "PBEsol": 0.127, "LDA": 0.08, "HSE06": 0.145}, "as_the_wall_passes": {"states": ["defect deep in A", "wall 1.9 Å above the pair's middle, after a hop", "defect deep in B"], "energies_eV": {"r²SCAN+rVV10": [0.0, -1.957, -0.082], "r²SCAN": [0.0, -1.779, -0.067], "PBEsol": [0.0, -1.771, -0.078], "LDA": [0.0, -2.044, -0.109], "HSE06": [0.0, -1.752, -0.083]}}, "in_r²SCAN+rVV10": {"clean_wall_energy_mJ_per_m2": 368, "single_domain": {"lattice_Å": {"a": 5.251, "b": 5.039, "c": 5.063}, "change_of_polarisation_as_the_wall_passes_by_Berry_phases_µC_per_cm2": 107.8}, "deep_in_A": {"Y in place of Hf": {"distances_to_the_nearest_counter_ions_Å": [2.17, 2.22, 2.23, 2.28, 2.31, 2.31, 2.32, 3.51], "Bader_charge": 2.24}, "a vacancy of O": {"distances_of_the_nearest_counter_ions_from_the_empty_site_Å": [2.32, 2.34, 2.39, 3.25]}, "from_the_first_part_to_the_second_Å": [-1.82, -2.07, -1.72], "furthest_move_of_a_host_atom": "O, by 0.30 Å"}, "deep_in_B": {"Y in place of Hf": {"distances_to_the_nearest_counter_ions_Å": [2.12, 2.13, 2.22, 2.23, 2.29, 2.33, 2.98, 3.47], "Bader_charge": 2.22}, "a vacancy of O": {"distances_of_the_nearest_counter_ions_from_the_empty_site_Å": [2.3, 2.33, 2.35, 3.22]}, "from_the_first_part_to_the_second_Å": [-0.77, -1.91, -1.03], "furthest_move_of_a_host_atom": "Hf, by 0.29 Å"}, "at_the_lowest_of_the_wall's_places": {"note": "The defect has left its named site here."}}, "from_the_last_filled_level_to_the_first_empty_one_on_the_k-mesh_deep_in_A_deep_in_B_and_at_the_lowest_place_eV": {"about": "The charged sheet bends the bands across this cell, which can narrow these by 1 eV or more, and in a squat cell its images can widen them. So they're neither the crystal's gap nor a lone defect's level.", "r²SCAN+rVV10": [3.12, 3.12, 3.83], "HSE06": [4.15, 4.17, 4.89], "with_the_walls_and_no_defect": {"r²SCAN+rVV10": 4.5, "HSE06": 5.62}}, "structure_in_r²SCAN+rVV10": {"about": "The atoms within 3.9 Å of the first-named part of the defect at the lowest of the wall's places, in Å from it. It has hopped there, and a vacancy's centre is still its old site.", "atoms": ["Y 0.000 0.000 0.000", "O -1.351 -1.274 1.226", "O 1.309 1.235 1.430", "O -1.380 1.279 -1.363", "O 1.200 -1.574 1.235", "O -1.293 1.402 1.369", "O 1.518 -1.284 -1.279", "O 1.253 1.593 -1.314", "O -1.435 -1.538 -1.335", "Zr 2.427 -0.213 2.538", "Zr 2.491 0.062 -2.561", "Zr 2.605 2.463 0.138", "Zr -2.578 -0.176 2.491", "Zr -2.584 2.489 0.107", "Hf -0.070 -2.536 2.541", "Hf -0.060 2.515 -2.596", "Hf -0.033 2.715 2.444", "Hf -0.054 -2.662 -2.509", "O 0.661 -0.798 3.522", "Zr -2.472 0.151 -2.711", "Zr 2.478 -2.762 0.107", "Zr -2.458 -2.788 0.138"]}, "notes_on_the_results": {"doubts": ["In 1 of the 3 states, which are marked below, an atom has entered the vacancy's cage of counter-ions or gone over halfway to its site, or lies over 1.8 Å off the clean wall's path. Their energies include that hop, so no binding, barrier or difference between the domains is given that would rest on them.", "Beside the wall the search also found a form that is 0.20 eV under the lowest place in r²SCAN+rVV10. It isn't counted, since an atom had hopped or too much of the host had moved.", "At 3 of its places the flat wall was no minimum, and all or part of it moved with no barrier."]}, "run_times": ["r²SCAN+rVV10 relaxation of the unit cell in our DFT code, with starts or steps proposed by the learned potential PET-MAD, and its Berry phases (12 atoms): 55 s on 8 vCPUs (AMD EPYC).", "r²SCAN+rVV10 relaxations and elastic bands of a clean wall in our DFT code, with starts or steps proposed by the learned potential PET-MAD (108 atoms): 3,581 s on 8 vCPUs (AMD EPYC).", "r²SCAN+rVV10 single points in our DFT code, with a search for lower electronic states (108 atoms): 784 s on 8 vCPUs (AMD EPYC).", "r²SCAN+rVV10 relaxations and elastic bands of the clean wall in the defect's cell, in our DFT code, with starts or steps proposed by the learned potential PET-MAD (216 atoms): 1,965 s on 32 vCPUs (AMD EPYC).", "r²SCAN+rVV10 relaxations of the defect with the wall at one place, in our DFT code, with starts or steps proposed by the learned potential PET-MAD, 6 runs (215 atoms): 611 to 2,770 s each on 16 vCPUs (AMD EPYC, Intel Xeon).", "r²SCAN+rVV10 relaxations in our DFT code, where the defect's forms at the wall's places differed, from each other's, 2 runs (215 atoms): 1,828 to 3,798 s each on 16 vCPUs (AMD EPYC, Intel Xeon).", "a search by the learned potential PET-MAD for forms of the defect with one anion moved far, and r²SCAN+rVV10 relaxations in our DFT code of any low ones, 6 runs: 210 to 309 s each on 16 vCPUs (AMD EPYC, Intel Xeon).", "r²SCAN+rVV10 single points in our DFT code, with a search for lower electronic states, 2 runs (215 to 216 atoms): 758 to 1,004 s each on 16 vCPUs (AMD EPYC).", "r²SCAN relaxation of the unit cell in our DFT code, with starts or steps proposed by the learned potential PET-MAD, and its Berry phases (12 atoms): 61 s on 8 vCPUs (AMD EPYC).", "r²SCAN single points in our DFT code, with a search for lower electronic states, 2 runs (215 to 216 atoms): 660 to 987 s each on 16 vCPUs (AMD EPYC).", "PBEsol relaxation of the unit cell in our DFT code, with starts or steps proposed by the learned potential PET-MAD, and its Berry phases (12 atoms): 62 s on 8 vCPUs (AMD EPYC).", "PBEsol single points in our DFT code, with a search for lower electronic states, 2 runs (215 to 216 atoms): 288 to 329 s each on 16 vCPUs (Intel Xeon).", "LDA relaxation of the unit cell in our DFT code, with starts or steps proposed by the learned potential PET-MAD, and its Berry phases (12 atoms): 55 s on 8 vCPUs (AMD EPYC).", "LDA single points in our DFT code, with a search for lower electronic states, 2 runs (215 to 216 atoms): 154 to 239 s each on 16 vCPUs (AMD EPYC).", "HSE06 relaxation of the unit cell in our DFT code, with starts or steps proposed by the learned potential PET-MAD (12 atoms): 60 s on 8 vCPUs (AMD EPYC).", "HSE06 single points in our DFT code, with a search for lower electronic states (216 atoms): 147 s on one H200.", "HSE06 single points in our DFT code, with a search for lower electronic states (215 atoms): 5,565 s on 32 vCPUs (Intel Xeon)."]}